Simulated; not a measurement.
{"formula": "LaPS", "space_group": "Pnma", "property": "large polarons", "method": {"name": "r²SCAN, by Fröhlich's model and Feynman's solution of it, from the band masses, the Born charges and the vibrations at Γ", "program": "dft", "known_error": "In our tests on six simple semiconductors and halides, the electrons' coupling lay within 20% of the value that follows from measurements in five (listed by Devreese, arXiv:cond-mat/0004497) and was half of it in CuCl (whose measured phonon we took from memory), and holes, edges of d or f bands and compounds of Pb, Bi or Po weren't tested."}, "notes": ["Masses are in electron masses, at the polar phonons' energy from each band edge, and α is the Fröhlich coupling. The model leaves out short-range forces, which can trap a carrier whatever its α.", "Here k is in the reciprocal vectors of the cell that is given."], "caution": "Some of these results are doubtful; see the notes after them.", "values": {"electron_frohlich_coupling": 0.622, "electron_polaron_binding_meV": 19, "electron_polaron_mass_m_e": 0.4, "hole_frohlich_coupling": null, "hole_polaron_binding_meV": null, "hole_polaron_mass_m_e": null, "mean_longitudinal_polar_phonon_meV": 31}, "structure": {"cell": {"a": 5.737, "b": 5.636, "c": 17.342}, "sites": [["La", "4c", 0.0163, 0.25, 0.1374], ["La", "4c", 0.483, 0.25, 0.8504], ["P", "8d", 0.1879, 0.0497, 0.503], ["S", "4c", 0.0144, 0.25, 0.311], ["S", "4c", 0.4876, 0.25, 0.6801]], "relaxed_in": "r²SCAN", "starting_structure": "a calculated one from the Materials Project"}, "ground_state": {"method": "r²SCAN", "program": "dft", "energy_above_hull_meV_per_atom": 0, "magnetic_order": "none"}, "notes_on_the_results": {"notes": ["ε∞ is 9.21 and ε₀ is 16.8, and 1/ε∞ − 1/ε₀, as a mean over directions, is 0.0492. The longitudinal polar modes that screen most lie between 23 and 35 meV.", "Electrons, at Γ: the conductivity mass is 0.36, and α uses ⟨√m⟩² = 0.36. Summed over the polar modes, α is 0.62, and with a mean phonon of 31 meV the length √(ħ/2mω) is 18.6 Å. The polaron is bound by 19.3 meV, and its mass is 0.40.", "Holes, at a point near k = (0.45, 0, 0): by our interpolation, one of their bands is flat, or curves the other way, in some direction, so no mass is given, and the model isn't applied.", "Each band within 0.12 eV of an edge is calculated out to 0.4 Å⁻¹ from it, and interpolated smoothly between the calculated directions. The conductivity mass is from the carriers' mean squared speed in those bands, by Boltzmann's weights. Their kT is set to two fifths of the phonons' energy, so that a parabolic band's current would be carried at that energy.", "For the coupling and the range of masses, a band is taken as a parabola in each direction, which understates α and the polaron's mass where it flattens further out. Where it doesn't reach the phonons' energy, the parabola is fitted where it comes nearest to that, and is rough. In the coupling, a split-off band counts by its Boltzmann factor at 300 K, or is left out if it's over 0.04 eV away and flat in some direction. A polaron's mass is the conductivity mass times the factor that Feynman's whole solution gives for the ellipsoid that best fits its band.", "With so narrow a calculated gap, ε∞ and a light band's mass can be far off, and the polarons' values with them.", "The remaining notes are on the crystal's structure and ground state.", "Learned potentials relaxed some other structures of this formula and put them higher, and DFT didn't calculate them, so one may still be lower.", "In r²SCAN, a gap as narrow as this crystal's is often half the real one, or less."]}, "run_times": {"this_property": ["r²SCAN DFPT Γ-point phonons, permittivity and Born charges with their ground state (24 atoms, 50 k-points, further k-points of its own for the field's response): 3.5 min on 16 vCPUs (AMD EPYC).", "r²SCAN single point with band energies, 3 runs (24 atoms, 50 k-points): from 15 s (bands at 7 k-points) to 46 s (bands at 99 k-points) on 16 vCPUs (AMD EPYC), summing to 89 s.", "r²SCAN single point with band energies (24 atoms, 50 k-points, bands at 1 k-point): 23 s on 4 vCPUs (AMD EPYC).", "r²SCAN single point with band energies (24 atoms, 50 k-points, bands at 169 k-points): 4.4 min on 4 vCPUs (Intel Xeon).", "Together these used 99 vCPU-minutes."]}}